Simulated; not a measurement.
{"series": "CHCH2OH* → CCH2OH* + H*, on the clean faces of conductors", "what_changes": "the face", "about": "These values are gathered from the members' own records, and the series may have further members that aren't given here. A pair of members is compared in the methods that have both. The methods disagree on it if two put it in opposite orders, each by more than any stated margin, and it's otherwise too close to tell if one is within that margin. Signs are counted likewise. A percentage is null where the mean size is within the margin. Agreement between methods doesn't show that they're right.", "quantities": [{"quantity": "the reaction's energy, in eV", "methods_and_checks": ["Plane-wave PAW DFT. rev-vdW-DF2 made the structures and vibrations, from starts that learned potentials proposed, and r²SCAN+rVV10, optB88-vdW and RPBE are single points on those structures. optB88-vdW is close kin to rev-vdW-DF2, so their agreement shows little, and RPBE has no dispersion, so it binds large fragments too weakly. A star marks what is adsorbed. Each fragment is alone in its cell on a clean face, where a film that grows is crowded and rough. Energies are electronic, with no zero-point energy unless they say so. Against 9 binding energies of H, O and small molecules on Ru, Rh and Ir, derived from measurements, the mean absolute error was 0.33 eV (29% of the mean size) in rev-vdW-DF2, 0.49 (43%) in r²SCAN+rVV10, 0.33 (29%) in optB88-vdW and 0.29 (25%) in RPBE. In rev-vdW-DF2, all of them were too strong. RPBE's error is mostly that of NH₃ and two alkanes, which it binds too weakly or not at all. In rev-vdW-DF2, 7 differences between them of over 0.2 eV (0.61 on average) were 25% off, and 100% had the right sign. So rev-vdW-DF2 missed our pass mark (0.2 eV and 25%, with differences under 50% off and 85% right in sign). Trends between faces are barely tested. No measured case had a halogen, a precursor or a large ligand, or was on Mo or a compound."], "members": [{"member": "Co(0001)", "rev-vdW-DF2": -0.35, "r²SCAN+rVV10": -0.1, "optB88-vdW": -0.33, "RPBE": -0.47}, {"member": "Ir(111)", "rev-vdW-DF2": -0.43, "r²SCAN+rVV10": -0.45, "optB88-vdW": -0.39, "RPBE": -0.6}, {"member": "Ru(0001)", "rev-vdW-DF2": -0.48, "r²SCAN+rVV10": -0.55, "optB88-vdW": -0.44, "RPBE": -0.48}], "agreement": {"margin": 0.05, "all methods but RPBE": {"on_each_member's_sign": {"agree": 3, "disagree": 0}, "on_each_pair's_order": {"agree": 2, "disagree": 0, "too_close_to_tell": 1}}, "all methods": {"on_each_member's_sign": {"agree": 3, "disagree": 0}, "on_each_pair's_order": {"agree": 1, "disagree": 1, "too_close_to_tell": 1}}, "r²SCAN+rVV10 against rev-vdW-DF2": {"on_each_member's_sign": {"agree": 3, "disagree": 0}, "on_each_pair's_order": {"agree": 2, "disagree": 0, "too_close_to_tell": 1}, "mean_difference": 0.0533, "mean_absolute_difference_as_percent_of_the_mean_size": 27.0, "mean_absolute_difference_in_changes_between_members_as_percent_of_their_mean_size": 246.2}, "optB88-vdW against rev-vdW-DF2": {"on_each_member's_sign": {"agree": 3, "disagree": 0}, "on_each_pair's_order": {"agree": 2, "disagree": 0, "too_close_to_tell": 1}, "mean_difference": 0.0333, "mean_absolute_difference_as_percent_of_the_mean_size": 7.9, "mean_absolute_difference_in_changes_between_members_as_percent_of_their_mean_size": 15.4}, "RPBE against rev-vdW-DF2": {"on_each_member's_sign": {"agree": 3, "disagree": 0}, "on_each_pair's_order": {"agree": 1, "disagree": 0, "too_close_to_tell": 2}, "mean_difference": -0.0967, "mean_absolute_difference_as_percent_of_the_mean_size": 23.0, "mean_absolute_difference_in_changes_between_members_as_percent_of_their_mean_size": 130.8}}}, {"quantity": "the barrier, as the rise from the reactants to the highest of them, the top and the products, in eV", "methods_and_checks": ["Plane-wave PAW DFT. rev-vdW-DF2 made the structures and vibrations, from starts that learned potentials proposed, and r²SCAN+rVV10, optB88-vdW and RPBE are single points on those structures. optB88-vdW is close kin to rev-vdW-DF2, so their agreement shows little, and RPBE has no dispersion, so it binds large fragments too weakly. A star marks what is adsorbed. Each fragment is alone in its cell on a clean face, where a film that grows is crowded and rough. Energies are electronic, with no zero-point energy unless they say so. Against 15 barriers of small molecules on Ru, Rh, Ir and NiAl, derived from measurements (three are those of functionals that match molecular beams, one of them RPBE), the mean absolute error was 0.41 eV (46% of the mean size) in rev-vdW-DF2, 0.50 (55%) in r²SCAN+rVV10, 0.35 (39%) in optB88-vdW and 0.16 (18%) in RPBE. On average rev-vdW-DF2 put the 7 from the gas 0.56 eV (77%) too low, the 5 splittings on the surface 0.29 eV (31%) too low and the 3 recombinations 0.28 eV (22%) too high. In rev-vdW-DF2, 29 differences between them of over 0.2 eV (0.87 on average) were 58% off, and 86% had the right sign. So rev-vdW-DF2 missed our pass mark (0.2 eV and 25%, with differences under 50% off and 85% right in sign). RPBE met it. Trends between faces are barely tested. No measured case had a halogen, a precursor or a large ligand, or was on Mo or a silicide."], "members": [{"member": "Co(0001)", "rev-vdW-DF2": 0.24, "r²SCAN+rVV10": 0.49, "optB88-vdW": 0.27, "RPBE": 0.18}, {"member": "Ir(111)", "rev-vdW-DF2": 0.35, "r²SCAN+rVV10": 0.36, "optB88-vdW": 0.4, "RPBE": 0.28}, {"member": "Ru(0001)", "rev-vdW-DF2": 0.19, "r²SCAN+rVV10": 0.19, "optB88-vdW": 0.21, "RPBE": 0.11}], "agreement": {"margin": 0.05, "all methods but RPBE": {"on_each_member's_sign": {"agree": 3, "disagree": 0}, "on_each_pair's_order": {"agree": 1, "disagree": 1, "too_close_to_tell": 1}}, "all methods": {"on_each_member's_sign": {"agree": 3, "disagree": 0}, "on_each_pair's_order": {"agree": 1, "disagree": 1, "too_close_to_tell": 1}}, "r²SCAN+rVV10 against rev-vdW-DF2": {"on_each_member's_sign": {"agree": 3, "disagree": 0}, "on_each_pair's_order": {"agree": 1, "disagree": 1, "too_close_to_tell": 1}, "mean_difference": 0.0867, "mean_absolute_difference_as_percent_of_the_mean_size": 33.3, "mean_absolute_difference_in_changes_between_members_as_percent_of_their_mean_size": 156.2}, "optB88-vdW against rev-vdW-DF2": {"on_each_member's_sign": {"agree": 3, "disagree": 0}, "on_each_pair's_order": {"agree": 2, "disagree": 0, "too_close_to_tell": 1}, "mean_difference": 0.0333, "mean_absolute_difference_as_percent_of_the_mean_size": 12.8, "mean_absolute_difference_in_changes_between_members_as_percent_of_their_mean_size": 18.8}, "RPBE against rev-vdW-DF2": {"on_each_member's_sign": {"agree": 3, "disagree": 0}, "on_each_pair's_order": {"agree": 2, "disagree": 0, "too_close_to_tell": 1}, "mean_difference": -0.07, "mean_absolute_difference_as_percent_of_the_mean_size": 26.9, "mean_absolute_difference_in_changes_between_members_as_percent_of_their_mean_size": 12.5}}}]}